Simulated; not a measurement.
{"film": "amorphous In–Ga–Zn oxide (In:Ga:Zn = 1:3:2)", "defect": "an oxygen vacancy", "method": "Plane-wave PAW DFT in VASP 6.6.1, with the potentials In_d, Ga_d_GW, Zn, O and H, at 450 eV, in a periodic amorphous cell of about 72 metal atoms, made self-consistent at the one k-point (¼, ¼, ¼). Each run begins with a rough one in PBEsol, which in a charged cell gives a BRMIX warning, as it starts from neutral atoms. Every run is a single point at a structure that r²SCAN relaxed in our DFT code, in a cell that a learned potential had quenched. A defect's structure is a minimum from a search about one site. It needn't be the lowest there, nor its charge the stable one. The cell has one defect for about 100 O, and a uniform background cancels any charge. Its O are matched to the perfect film's by the least movement, which also names any vacant site, and a distance from the defect is from the nearest of that site and its H. The O K edge is the absorption of X-rays by one O's 1s electron, in the dipole approximation, as the mean of three polarisations. The cell is made self-consistent, without spin, with a whole 1s electron or half of one taken from that O and from the cell, in the meta-GGA r²SCAN or LAK. With that density held, the empty levels are found at four special k-points. A line's energy is its level, plus the cost in total energy of the whole hole in the same functional, plus one constant for each method, which puts crystalline ZnO's highest peak at 537.6 eV, the median of seven published spectra, which span 1.1 eV. Lines are Gaussians, 1 eV wide at half height, and there are no vibrations or excitations of a second electron. Everything is for 528 to 548 eV. The edge is where the cross-section first reaches 0.25 Mb, the mean energy is weighted by it, and a peak is a maximum that stands out by 3% of the highest. An initial-state shift is the depth of r²SCAN's 1s level with no hole, less the mean in the perfect cell. For that, the levels of the half of the atoms that lie furthest from the defect are aligned with the perfect cell's. The O is the hydroxyl's, or at a vacancy the one within 4 Å whose level the vacancy changes most, up or down. It's compared with the O at the same site of the perfect film. A film's spectrum would be the mean over all its O. In, Ga and Zn count as bonded to O within 2.65, 2.35 and 2.5 Å, and to H within 2.45, 2.2 and 2.25, and H to O within 1.3.", "film's_making": "The film is modelled by 8 cubic, periodic and stoichiometric cells of 168 atoms, with no surface and no hydrogen of their own. A learned potential cooled each from a melt, at 10 K/ps from 1,900 to 700 K, at no pressure. r²SCAN relaxed the cells to zero pressure, though a cube keeps a shear stress of about 1 GPa, and aged them: it put a vacancy (neutral, and +2) or a proton at each O, or a hydride beside each metal atom, relaxed, undid that and relaxed again, and kept any form that was over 0.04 eV lower with no O–O or metal–metal bond. A wider search can still find lower ones. A sputtered or ALD film isn't made so, and its structure may differ.", "known_errors": "At three sites in r²SCAN with a whole hole, a 3×3×3 mesh in place of the four k-points changed the cross-section by 1% on average, and moved the edge and peaks by at most 0.1 eV, though a faint peak can come or go. No larger cell was tried, and no second code has repeated a spectrum.", "lab_check": "Six measured peaks of crystalline β-Ga₂O₃, In₂O₃ and Mg(OH)₂ were compared with our nearest ones. On the scale that we had fixed beforehand, from the highest peaks of ZnO and MgO, r²SCAN's with a whole hole were 1.0 eV off on average, or 30% of the peaks' spacing, which misses our bar of 15%. That matched different peaks of MgO, so after seeing the spectra we set the scale here on ZnO alone. On it the miss is 0.5 eV (15%) with a whole hole in either functional, which is no fresh test. Half a hole does as well on the oxides, but gives no separate first peak in the hydroxide. The heights weren't checked, and we found no measured spectrum of a film like these or of a defect.", "series": "O K edges: oxygen vacancies in amorphous In–Ga–Zn oxide (In:Ga:Zn = 1:3:2)", "cell": {"name": "cell 6, site 122", "atoms_with_no_defect": "In12 Ga36 Zn24 O96", "side_Å": 12.77, "film's_density_g/cm³": 5.48}, "charge": "0", "metals_about_the_vacant_site_in_the_perfect_film": "Ga2Zn2", "atoms_within_4_Å_of_the_defect_or_described_below,_by_their_numbers_in_this_cell,_xyz_in_Å": "the vacant site: 0.00 0.00 0.00; Zn 50: -1.14 0.15 1.03; Ga 34: 1.25 0.81 0.41; O 84: -0.32 -1.09 -1.77; Zn 60: -1.08 0.79 -1.83; Ga 21: 0.01 -2.27 -0.36; O 135: 0.36 -2.05 1.50; O 115: 2.66 -0.52 0.51; O 160: -2.82 -0.32 0.07; O 108: 1.69 2.13 -0.93; O 81: -1.42 1.73 2.30; O 94: -2.00 2.38 -0.99; O 112: 1.76 2.16 1.70; O 83: -1.92 -1.06 2.50; Ga 13: -1.78 2.87 0.87; O 142: 0.18 1.24 -3.28; O 120: -1.50 -3.25 -0.08; Zn 54: 0.32 1.70 3.16; O 137: 1.60 -3.22 -0.59; Ga 24: 0.60 -1.30 -3.36; Ga 44: -0.33 -1.71 3.28; Zn 69: -2.80 -2.22 1.10; Zn 66: -3.29 -0.85 -1.74; In 5: 2.41 -2.65 1.42; O 88: 0.56 -0.16 3.83; Ga 42: 1.30 2.56 -2.66", "O": "atom 112", "is": "the most changed O within 4 Å", "neighbours_(and_how_many_O_each_metal_has)": "Zn at 1.93 Å (5 O), Ga at 1.94 Å (3 O), Zn at 2.10 Å (4 O), Zn at 2.10 Å (4 O)", "from_the_defect_Å": 3.27, "in_the_perfect_film": "Ga at 1.87 Å (4 O), Zn at 1.95 Å (5 O), Zn at 2.12 Å (4 O), Zn at 2.15 Å (4 O)", "moved_from_there_Å": 0.06, "initial-state_shift_in_r²SCAN_eV": -0.09, "of_which_the_change_from_the_perfect_film_eV": -0.39, "absorption_in_the_perfect_film": {"cross-section_in_Mb_at_every_0.5_eV_from_528_eV": {"r²SCAN, whole hole": "0.00 0.00 0.00 0.00 0.00 0.00 0.01 0.03 0.10 0.26 0.48 0.77 1.18 1.47 1.44 1.17 0.86 0.77 0.77 0.70 0.61 0.57 0.55 0.50 0.47 0.46 0.43 0.40 0.39 0.35 0.34 0.36 0.40 0.45 0.49 0.50 0.42 0.36 0.31 0.28 0.32", "r²SCAN, half a hole": "0.00 0.00 0.00 0.00 0.00 0.00 0.02 0.06 0.15 0.25 0.36 0.55 0.86 1.26 1.56 1.43 1.20 1.09 1.02 0.91 0.79 0.73 0.68 0.66 0.66 0.62 0.56 0.53 0.48 0.43 0.41 0.45 0.47 0.51 0.58 0.56 0.50 0.41 0.34 0.35 0.38", "LAK, whole hole": "0.00 0.00 0.00 0.00 0.00 0.00 0.01 0.03 0.12 0.30 0.54 0.84 1.23 1.44 1.36 1.07 0.81 0.75 0.72 0.64 0.58 0.56 0.53 0.48 0.45 0.44 0.40 0.38 0.37 0.34 0.32 0.35 0.39 0.44 0.48 0.48 0.40 0.36 0.30 0.28 0.32"}, "peaks_in_eV_(and_Mb)": {"r²SCAN, whole hole": "534.7 (1.49), 545.3 (0.50)", "r²SCAN, half a hole": "535.1 (1.57), 545.1 (0.58)", "LAK, whole hole": "534.6 (1.45), 545.2 (0.49)"}, "edge_eV": {"r²SCAN, whole hole": 532.48, "r²SCAN, half a hole": 532.49, "LAK, whole hole": 532.38}, "mean_energy_eV": {"r²SCAN, whole hole": 538.53, "r²SCAN, half a hole": 538.85, "LAK, whole hole": 538.46}}, "absorption_with_the_defect": {"cross-section_in_Mb_at_every_0.5_eV_from_528_eV": {"r²SCAN, whole hole": "0.00 0.00 0.00 0.00 0.00 0.01 0.04 0.11 0.22 0.37 0.59 0.86 0.97 1.04 1.12 1.01 0.86 0.84 0.84 0.78 0.67 0.57 0.51 0.50 0.51 0.48 0.46 0.46 0.42 0.38 0.38 0.45 0.52 0.52 0.44 0.39 0.39 0.36 0.32 0.31 0.33", "r²SCAN, half a hole": "0.00 0.00 0.00 0.00 0.01 0.04 0.09 0.16 0.25 0.36 0.55 0.72 0.86 1.06 1.18 1.11 1.06 1.06 1.05 0.95 0.83 0.71 0.68 0.67 0.65 0.63 0.61 0.55 0.48 0.45 0.50 0.58 0.61 0.56 0.50 0.49 0.46 0.41 0.37 0.37 0.40", "LAK, whole hole": "0.00 0.00 0.00 0.00 0.00 0.02 0.06 0.14 0.24 0.41 0.66 0.90 0.95 1.02 1.06 0.93 0.81 0.79 0.78 0.73 0.64 0.56 0.50 0.49 0.49 0.46 0.44 0.42 0.38 0.35 0.37 0.44 0.52 0.52 0.42 0.37 0.38 0.35 0.31 0.31 0.33"}, "peaks_in_eV_(and_Mb)": {"r²SCAN, whole hole": "535.0 (1.12), 544.2 (0.54)", "r²SCAN, half a hole": "535.0 (1.18), 543.9 (0.61)", "LAK, whole hole": "534.9 (1.07), 544.2 (0.53)"}, "edge_eV": {"r²SCAN, whole hole": 532.13, "r²SCAN, half a hole": 532.01, "LAK, whole hole": 532.03}, "mean_energy_eV": {"r²SCAN, whole hole": 538.63, "r²SCAN, half a hole": 538.85, "LAK, whole hole": 538.56}}, "change_from_the_perfect_film_eV": {"edge": {"r²SCAN, whole hole": -0.35, "r²SCAN, half a hole": -0.48, "LAK, whole hole": -0.36}, "mean energy": {"r²SCAN, whole hole": 0.1, "r²SCAN, half a hole": 0.0, "LAK, whole hole": 0.1}}, "run_times": ["r²SCAN ground state, with core levels and field gradients, in VASP, 2 runs (167 to 168 atoms): 831 to 1,169 s each on 16 vCPUs (AMD EPYC).", "r²SCAN single point with a core hole, and its absorption at that density, in VASP, 2 runs (167 to 168 atoms): 1,370 to 2,604 s each on 16 vCPUs (AMD EPYC).", "r²SCAN single point with half a core hole, and its absorption at that density, in VASP, 2 runs (167 to 168 atoms): 1,810 to 1,855 s each on 16 vCPUs (AMD EPYC, Intel Xeon).", "LAK single point with a core hole, and its absorption at that density, in VASP, 2 runs (167 to 168 atoms): 3,259 to 3,294 s each on 16 vCPUs (AMD EPYC).", "LAK ground state, with core levels and field gradients, in VASP, 2 runs (167 to 168 atoms): 613 to 1,135 s each on 16 vCPUs (AMD EPYC, Intel Xeon)."]}